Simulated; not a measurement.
{"formula": "YNiP", "space_group": "P6_3/mmc", "property": "relaxed structure and formation energy", "method": {"name": "r²SCAN", "program": "dft", "known_error": "On compounds other than oxides and halides in our tests, it missed measured formation enthalpies by 0.06 eV per atom and volumes by 1.6% on average. Its competing phases and elements may have used any of our builds. Put on one zero, their energies agreed within 0.13 meV per atom in nine of ten, but about one magnetic run in fifty ended in another state."}, "notes": ["A learned potential took the relaxation's first steps, and DFT finished it. No distortion of lower symmetry was looked for, except any that an order of spins or orbitals brings, so the crystal may be unstable against one.", "The hull is built from a list of measured and predicted phases of these elements, in the same method. Most of those were relaxed by a learned potential and then loosely by DFT, which in a few left the potential's cell as it was.", "In our tests the cohesive energies of 22 transition metals missed by 0.4 eV per atom on average, and a compound carries its elements' errors in proportion.", "The states at the Fermi level are averaged over about 0.1 eV.", "A label such as Y1 counts that element's sites, in the structure's order.", "The formation energy is relative to hcp Y (ferromagnetic in r²SCAN, unlike the real metal; the moments lower that metal by about 40 meV per Y atom), ferromagnetic fcc Ni and black P (measured enthalpies usually start from red P or else from white P, which lies higher).", "The relaxed crystal is itself among the listed phases, one from the Materials Project."], "caution": "Some of these results are doubtful; see the notes after them.", "structure": {"cell": {"a": 3.87, "c": 15.585}, "sites": [["Y", "2a", 0, 0, 0], ["Y", "2b", 0, 0, 0.25], ["Ni", "4f", "1/3", "2/3", 0.128], ["P", "4f", "1/3", "2/3", 0.6231]], "relaxed_in": "r²SCAN", "before_relaxation": {"source": "a calculated one from the Materials Project", "space_group": "P6_3/mmc", "cell": {"a": 3.871, "c": 15.564}, "sites": [["Y", "2a", 0, 0, 0], ["Y", "2b", 0, 0, 0.25], ["Ni", "4f", "1/3", "2/3", 0.1283], ["P", "4f", "1/3", "2/3", 0.623]]}}, "values": {"formation_energy_eV_per_atom": -1.334, "energy_above_hull_meV_per_atom": 0, "cohesive_energy_eV_per_atom": 5.39, "band_gap_eV": 0.0, "states_at_fermi_level_per_eV_per_atom": 0.47, "unenhanced_sommerfeld_coefficient_mJ_per_K2_per_mol_of_atoms": 1.11, "density_g_per_cm3": 5.87, "volume_Å3_per_atom": 16.85, "magnetic_order": "none", "dimensions_of_bonding": 3, "is_polar": false, "nearest_neighbours_Å": {"Ni–P": 2.24, "Y–Ni": 2.93, "Y–P": 2.95}, "neighbours": {"Y1": "6 P at 2.95 Å and 6 Ni at 3.00 Å [YP₆ octahedron, angles 82 to 98°]", "Y2": "6 Ni at 2.93 Å and 6 P at 2.98 Å [YP₆ trigonal prism]", "Ni": "3 P at 2.24 Å and 6 Y (3 at 2.93 and 3 at 3.00 Å) [NiP₃ trigonal plane]", "P": "3 Ni at 2.24 Å and 6 Y (3 at 2.95 and 3 at 2.98 Å)"}, "shortest_distances_of_other_pairs_Å": {"Ni–Ni": 3.8, "Y–Y": 3.87}, "lowest_mixture_of_other_formulas": [{"formula": "Y2NiP2", "space_group": "P6_3/mmc", "share_of_atoms": 0.722, "formation_energy_eV_per_atom": -1.532, "structure_is_from": "Alexandria"}, {"formula": "Y2Ni7P4", "space_group": "Pmn2_1", "share_of_atoms": 0.144, "formation_energy_eV_per_atom": -0.935, "structure_is_by_analogy": true}, {"formula": "YNi5", "space_group": "P6/mmm", "share_of_atoms": 0.133, "formation_energy_eV_per_atom": -0.292, "structure_is_from": "the Materials Project"}], "energy_above_that_mixture_meV_per_atom": -54}, "notes_on_the_results": {"notes": ["Through its 6 P, each Y shares faces with 2 Y, edges with 6 Y and 6 Ni, and corners with 12 Y (Y–P–Y 136°) and 6 Ni. Through its 3 P, Ni shares edges with 6 Y, and corners with 6 Y and 6 Ni (Ni–P–Ni 120°).", "Another structure of this formula, one built by analogy with a form of YNiAs, in space group P-6m2, is level with the crystal, and has nearly the same volume.", "No lower state came from starting with parallel or opposed spins."]}, "run_times": {"relaxation_and_ground_state": ["r²SCAN single point, 10 runs (12 atoms): from 9 s (300 k-points, light settings) to 23 s (243 k-points, spin-polarised, light settings) on 4 vCPUs (AMD EPYC), summing to 2.9 min.", "r²SCAN single point, 2 runs (24 atoms, 150 k-points, spin-polarised, light settings): 15 to 29 s each on 16 vCPUs (AMD EPYC).", "r²SCAN relaxation (12 atoms, 300 k-points, 6 steps): 7 s on 16 vCPUs (AMD EPYC).", "r²SCAN single point with band energies (12 atoms, 300 k-points, bands at 123 k-points): 8 s on 16 vCPUs (AMD EPYC).", "Together these used 27 vCPU-minutes."]}}